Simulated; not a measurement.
{"formula": "Ag5PS4Cl2", "space_group": "Amm2", "property": "refractive index and optical absorption", "method": {"name": "r²SCAN by independent particles, moved to HSE06's gap, without excitons, local fields, phonons or spin–orbit coupling", "program": "dft", "known_error": "In our tests on 54 crystals with direct gaps over 1.2 eV, it missed the refractive index measured below the gap by 3% on average, while Abbe numbers were about a quarter too high, and absorption near the edge was often only half the measured."}, "notes": ["Local fields, which are strong in a molecule or a molecular ion, would lower the index most along its bonds, and can halve the birefringence.", "The onsets share the error of HSE06's gap. In our tests on 80 compounds of Cu or Ag, HSE06 missed the measured gap by 0.35 eV on average, and was usually too narrow.", "The remaining notes are on the crystal's structure and ground state.", "r²SCAN puts Cu's and Ag's filled d levels too high, so such a compound's gap is typically 0.6 to 1.1 eV too narrow, and can close."], "structure": {"cell": {"a": 7.419, "b": 11.22, "c": 6.211}, "sites": [["Ag", "2a", 0, 0, 0], ["Ag", "8f", 0.2803, 0.1945, 0.4562], ["P", "2b", 0.5, 0, 0.0547], ["S", "4c", 0.272, 0, 0.2467], ["S", "4e", 0.5, 0.1463, 0.8524], ["Cl", "4d", 0, 0.1698, 0.7053]], "relaxed_in": "r²SCAN", "starting_structure": "a measured one from the Crystallography Open Database"}, "values": {"refractive_index_at_long_wavelengths": 2.34, "electronic_permittivity": 5.49, "refractive_index_at_589_nm": 2.47, "refractive_index_at_589_nm_by_polarisation": {"along a": 2.45, "along b": 2.53, "along c": 2.42}, "birefringence_at_long_wavelengths": 0.071, "birefringence_at_589_nm": 0.102, "abbe_number": 13, "onset_of_direct_absorption_at_1_per_μm_eV": 3.01, "onset_above_band_gap_eV": 0.43, "onset_of_direct_absorption_at_10_per_μm_eV": 3.76, "direct_absorption_at_589_nm_per_μm": 0, "efficiency_of_an_ideal_solar_cell_0.5_μm_thick_by_direct_absorption_percent": 3.9}, "measured": ["The measured optical gap is 2.71 eV, at room temperature, by diffuse reflectance, taken here to be of the form with space group Amm2 (Gao et al., Chemical Communications, 2021).", "A measured optical gap includes the effect of vibrations, which usually narrow it, by as much as 1 eV in the widest gaps. The exciton's binding lowers it too, and only some calculations include that. It can lie above a calculated one where the gap is indirect or forbidden, or where it is read from a Tauc plot, which depends on the kind of transition that is assumed."], "ground_state": {"method": "r²SCAN", "program": "dft", "energy_above_hull_meV_per_atom": 0, "magnetic_order": "none"}, "notes_on_the_results": {"notes": ["Every transition is moved up by 0.78 eV, which makes the least direct gap 2.91 eV, as in HSE06. The band gap in HSE06 is 2.58 eV, and without phonons nothing is absorbed between the two.", "The transition across r²SCAN's least direct gap, at Γ, is allowed: its Kane energy 2|p|²/m is 2.14 eV, as a mean over polarisations (0.00 along a, 6.4 along b and 0.00 along c). That is summed over the 2 transitions within about 0.03 eV of the lowest.", "Some polarisation reaches 1 per μm at 2.93 eV, and at 3.22 eV all of them do, a spread of 0.30 eV. By axis, it is first reached at 3.19 eV along a, 2.93 eV along b and 3.22 eV along c.", "Up to 10 eV, the mean ε₂, smoothed, has peaks of 6.9 at 4.8 eV, 5.5 at 6.3 eV, 5.9 at 8.5 eV and 6.0 at 9.6 eV.", "Sunlight (AM1.5G) offers 5.3 mA/cm² above the band gap of 2.58 eV, of which a film 500 nm thick on a mirror, with no reflection at its front, absorbs 1.9 by direct transitions. With only the radiative loss of a perfect absorber with that gap, a film's efficiency would be 3.9%. With so indirect a gap a real film also absorbs with a phonon's help, as silicon does, and could be far more efficient."]}, "run_times": {"this_property": ["HSE06 single point with band energies (12 atoms, 45 k-points, bands at 6 k-points): 33 s on 16 vCPUs (AMD EPYC).", "r²SCAN single point with independent-particle optics, 2 runs (12 atoms, 72 k-points): 20 s (1 k-point for the optics, 21 empty bands) and 4.8 min (50 empty bands) on 4 vCPUs (AMD EPYC).", "Together these used 29 vCPU-minutes."]}}